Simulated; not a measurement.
{"material": "amorphous SiO₂/largely crystalline HfO₂ with an oxide layer of 75% Ge and 25% Y", "family": "dipole layers between amorphous silica and largely crystalline hafnia", "design": {"dopant": "Ge", "codopant": "Y", "share": 25}, "added_cations_1e14_per_cm2": {"Ge": 5.44, "Y": 1.81}, "method": "Learned potentials made this structure. NEP89 quenched the two films, and PET-MAD relaxed them, and then, with every mass set to 25 u, melted the middle of the stack at 5000 K, held it at 3200 K for 4.5 ps, cooled it to 1400 K in 9 ps and then to 100 K, and relaxed it. r²SCAN at 500 eV (PAW, Γ point, dipole correction) then relaxed it for up to 12 steps, towards 0.12 eV/Å. Atoms tagged 0 stayed where the potentials put them, and those tagged 2 moved as one body. The undoped stacks' and crystalline oxides' values were calculated beforehand in the DFT code, with the same PAW files. A threshold shift is the vacuum step of a blank, which is the same stack with a layer of HfO₂, less this stack's.", "check_against_measurements": "This method missed its check: for six elements, differences between mean shifts were 0.32 V off, where 0.25 was allowed and predicting no change gives 0.44. That supports a large change's direction, and not its size. The other quantities are unchecked. No measured shift was compared for Ge. Measured with Y alone, in other stacks: −0.14 V for 0.1 nm of its oxide, and −0.22 V for 0.7 nm (Zheng et al., IEEE Transactions on Electron Devices, 2022).", "limits": "There is no silicon channel, gate metal or fixed charge, and the layer was put at the interface by hand. The potentials have no explicit long-range electrostatics. PET-MAD's energies favour large dipoles more than r²SCAN's do, so it probably exaggerates differences between layers. The slab's free faces can set its gap. The melt's height is fixed by an assumed volume for each oxide, which the added thickness mostly repeats.", "note": "This is one small glass. Its step scatters from glass to glass by 0.6 to 1.2 V, depending on the layer, so only the mean of many is a prediction. A state's shares are as the DFT code divides it among the atoms, and another division would give other shares.", "zero_of_the_shifts": "The blank only adds HfO₂ to HfO₂, which should shift nothing, yet its vacuum step lies 0.26 ± 0.05 V from that of the stack with no layer, for an unknown cause. So the zero of these shifts is unsure by about that much, and those from the blank were mostly more negative than the measured ones. This layer's mean shift is negative from the blank and positive from the stack with no layer, so the calculation doesn't show which way it moves a threshold.", "threshold_shift_of_all_cells_V": {"mean": -0.084, "standard_error": 0.071, "cells": 126, "mean_from_the_stack_with_no_layer": 0.177}, "r2SCAN": {"vacuum_step_hafnia_less_silica_eV": -0.789, "slab_gap_eV": 4.014, "highest_filled_state_shares": {"O": 0.94, "Si": 0.0, "Hf": 0.06, "Ge": 0.0, "Y": 0.0}, "lowest_empty_state_shares": {"O": 0.63, "Si": 0.05, "Hf": 0.1, "Ge": 0.2, "Y": 0.02}, "threshold_shift_V": -1.107, "largest_force_left_eV_per_angstrom": 0.075, "dopants": {"Ge": {"effective_coordination_number": 4.38, "oxygen_bond_angstrom": 1.78, "share_of_its_oxygens_on_Si": 0.32, "share_of_its_oxygens_on_Hf": 0.45}, "Y": {"effective_coordination_number": 5.52, "oxygen_bond_angstrom": 2.249, "share_of_its_oxygens_on_Si": 0.31, "share_of_its_oxygens_on_Hf": 0.46}}, "Si_O_Si_bridges": 44, "oxygens_on_one_Si": 8, "O_O_bonds": 0}, "structure_from_the_learned_potentials": {"cell_angstrom": [10.5, 10.5, 29.0], "elements": "O O O O Si Si O Si Si Si Si O O Si O O O O Si O O O Si O O O Si Si O Si Si Si Si O O O O Si O O O Si O Si O O O O Si O O O O O O Si Si O Si O O O O O Si O O O O Si O O Hf O O O O O O O O O O O O O O Hf O Hf O Hf O O Hf O O O O O Hf Hf O Hf O O O O O Hf O Hf Hf Hf O Hf O Hf O Hf O O O O O O Hf Hf Hf O Hf O O O Hf Hf Hf O O O O Hf Hf O O Ge Ge O O O Ge O O Ge O Ge O O O O Ge Y O O Y O O", "tags": "11100110101111110100100100100100010101110111101110000011010011101010010111211112112221122211221212112121222222211222121212121112221211212112111211111111111111111111111", "positions_angstrom": [[1.524, 3.767, 10.865], [0.699, 6.204, 13.235], [2.835, 4.721, 13.025], [1.158, 9.436, 7.27], [10.282, 9.322, 8.076], [7.439, 6.772, 12.012], [5.267, 9.781, 10.24], [3.871, 9.848, 6.584], [1.87, 3.555, 12.393], [7.702, 5.45, 6.536], [4.079, 0.102, 9.48], [6.786, 5.939, 10.754], [0.916, 6.321, 10.612], [0.144, 6.938, 11.901], [4.582, 7.273, 10.943], [8.417, 3.823, 12.798], [6.388, 6.367, 6.337], [0.695, 0.635, 11.628], [8.786, 3.986, 8.929], [4.925, 8.612, 6.414], [10.25, 4.515, 9.176], [4.45, 1.598, 8.906], [5.206, 7.167, 7.097], [7.46, 1.516, 11.996], [5.641, 7.363, 8.662], [8.546, 9.056, 5.496], [3.416, 8.958, 13.822], [4.771, 2.083, 7.393], [7.656, 3.997, 5.802], [1.133, 4.942, 9.819], [1.164, 9.407, 5.658], [3.706, 4.853, 7.993], [9.131, 0.048, 5.899], [4.75, 5.001, 9.268], [3.899, 6.18, 7.057], [7.986, 3.467, 10.255], [9.299, 10.493, 7.529], [7.327, 3.133, 11.725], [7.415, 10.316, 14.203], [2.94, 7.444, 13.43], [9.624, 7.906, 7.616], [10.365, 9.782, 11.259], [3.494, 9.071, 15.433], [8.204, 0.474, 12.956], [6.843, 8.274, 11.802], [0.422, 7.996, 5.25], [2.999, 0.268, 10.671], [9.047, 6.765, 11.803], [5.448, 6.329, 9.911], [3.931, 3.467, 7.161], [6.352, 2.299, 7.26], [4.395, 0.877, 6.35], [0.125, 0.099, 5.193], [2.744, 9.601, 5.4], [4.663, 9.223, 12.806], [2.262, 0.626, 12.047], [9.46, 7.758, 5.98], [0.556, 8.494, 11.943], [7.792, 2.586, 6.607], [8.871, 6.288, 5.76], [8.933, 9.927, 11.979], [5.856, 3.519, 12.168], [7.082, 6.138, 13.449], [8.246, 1.367, 5.617], [5.307, 8.666, 11.447], [8.867, 2.793, 7.818], [2.741, 2.161, 12.515], [2.251, 5.004, 8.691], [7.91, 5.144, 8.142], [2.207, 6.081, 13.843], [3.472, 9.816, 8.172], [10.36, 9.508, 9.67], [2.183, 2.641, 18.031], [6.183, 7.875, 18.046], [1.524, 9.54, 23.804], [8.553, 9.513, 20.064], [0.628, 9.794, 19.405], [7.289, 5.774, 16.38], [5.725, 6.181, 19.868], [6.767, 6.042, 23.807], [8.464, 9.334, 16.718], [3.172, 0.822, 18.076], [1.839, 7.79, 21.988], [9.582, 9.545, 23.755], [9.578, 6.049, 23.762], [8.845, 7.368, 18.294], [0.707, 2.587, 19.719], [5.619, 0.792, 23.376], [4.369, 4.299, 21.794], [8.211, 6.045, 22.285], [8.739, 0.913, 18.202], [4.483, 7.83, 19.634], [4.369, 0.792, 21.789], [7.095, 4.294, 21.991], [7.172, 6.011, 18.452], [7.094, 0.793, 21.991], [3.253, 6.166, 20.193], [4.325, 6.052, 23.752], [8.362, 5.748, 20.152], [5.001, 4.916, 15.011], [5.623, 4.294, 23.379], [4.37, 0.582, 19.696], [7.093, 7.794, 21.994], [4.427, 4.584, 19.717], [1.842, 0.792, 21.987], [9.621, 0.794, 21.801], [9.581, 2.543, 23.756], [6.768, 9.544, 23.807], [1.84, 4.296, 21.982], [2.957, 9.541, 22.271], [4.326, 9.545, 23.744], [10.023, 0.945, 19.73], [1.806, 9.732, 17.637], [0.376, 0.792, 23.382], [9.62, 4.296, 21.802], [5.619, 7.793, 23.38], [9.94, 6.058, 15.779], [0.377, 4.292, 23.383], [9.393, 1.3, 13.809], [0.374, 7.791, 23.386], [0.666, 4.144, 17.713], [1.523, 6.038, 23.805], [4.398, 6.426, 17.061], [1.524, 2.546, 23.798], [3.149, 3.254, 16.009], [3.525, 2.584, 19.971], [7.379, 2.54, 18.247], [2.96, 6.043, 22.274], [8.209, 9.544, 22.283], [4.326, 2.544, 23.743], [9.993, 4.392, 19.729], [6.768, 2.543, 23.803], [5.708, 9.47, 19.903], [3.181, 9.506, 20.222], [8.211, 2.543, 22.282], [10.192, 7.833, 19.721], [2.958, 2.545, 22.269], [6.166, 1.112, 18.83], [8.491, 2.613, 20.082], [9.622, 7.79, 21.801], [0.469, 6.045, 19.973], [9.878, 7.893, 16.587], [7.203, 9.681, 18.466], [4.368, 7.792, 21.791], [6.107, 4.06, 18.567], [3.578, 4.985, 16.369], [6.275, 0.522, 15.429], [9.551, 3.202, 15.562], [2.41, 10.154, 13.312], [5.044, 1.211, 14.494], [6.297, 6.153, 15.029], [5.687, 7.772, 15.084], [5.781, 9.921, 16.701], [9.894, 4.58, 16.625], [0.535, 9.473, 15.994], [9.547, 3.061, 13.816], [8.697, 4.327, 17.966], [3.635, 8.681, 17.914], [7.27, 1.752, 16.271], [0.799, 1.164, 17.404], [4.771, 8.241, 16.554], [9.556, 0.67, 16.128], [0.84, 7.862, 17.938], [0.661, 3.414, 13.406], [4.528, 3.107, 13.859], [2.264, 5.784, 15.408], [3.245, 4.43, 18.118]]}, "structure_after_r2SCAN": {"cell_angstrom": [10.5, 10.5, 29.0], "elements": "O O O O Si Si O Si Si Si Si O O Si O O O O Si O O O Si O O O Si Si O Si Si Si Si O O O O Si O O O Si O Si O O O O Si O O O O O O Si Si O Si O O O O O Si O O O O Si O O Hf O O O O O O O O O O O O O O Hf O Hf O Hf O O Hf O O O O O Hf Hf O Hf O O O O O Hf O Hf Hf Hf O Hf O Hf O Hf O O O O O O Hf Hf Hf O Hf O O O Hf Hf Hf O O O O Hf Hf O O Ge Ge O O O Ge O O Ge O Ge O O O O Ge Y O O Y O O", "tags": "11100110101111110100100100100100010101110111101110000011010011101010010111211112112221122211221212112121222222211222121212121112221211212112111211111111111111111111111", "positions_angstrom": [[1.542, 3.793, 10.833], [0.81, 6.288, 13.156], [2.922, 4.802, 12.925], [1.158, 9.436, 7.27], [10.282, 9.322, 8.076], [7.552, 6.817, 11.892], [5.322, 9.788, 10.159], [3.871, 9.848, 6.584], [1.949, 3.62, 12.347], [7.702, 5.45, 6.536], [4.105, 0.101, 9.46], [6.854, 5.949, 10.686], [1.016, 6.386, 10.55], [0.242, 7.012, 11.828], [4.652, 7.28, 10.95], [8.468, 3.872, 12.712], [6.388, 6.367, 6.337], [0.758, 0.701, 11.593], [8.786, 3.986, 8.929], [4.925, 8.612, 6.414], [10.229, 4.556, 9.208], [4.45, 1.598, 8.906], [5.206, 7.167, 7.097], [7.479, 1.56, 11.948], [5.641, 7.363, 8.662], [8.546, 9.056, 5.496], [3.547, 9.038, 13.738], [4.771, 2.083, 7.393], [7.656, 3.997, 5.802], [1.136, 4.97, 9.806], [1.164, 9.407, 5.658], [3.706, 4.853, 7.993], [9.131, 0.048, 5.899], [4.757, 5.004, 9.262], [3.899, 6.18, 7.057], [7.981, 3.454, 10.216], [9.299, 10.493, 7.529], [7.341, 3.17, 11.69], [7.514, 10.334, 14.084], [3.059, 7.534, 13.331], [9.624, 7.906, 7.616], [10.444, 9.842, 11.224], [3.702, 9.149, 15.338], [8.278, 0.53, 12.864], [6.941, 8.309, 11.672], [0.422, 7.996, 5.25], [3.041, 0.268, 10.652], [9.157, 6.826, 11.654], [5.479, 6.322, 9.902], [3.931, 3.467, 7.161], [6.352, 2.299, 7.26], [4.395, 0.877, 6.35], [0.125, 0.099, 5.193], [2.744, 9.601, 5.4], [4.781, 9.308, 12.717], [2.325, 0.689, 12.013], [9.46, 7.758, 5.98], [0.639, 8.569, 11.925], [7.792, 2.586, 6.607], [8.871, 6.288, 5.76], [8.991, 9.99, 11.878], [5.882, 3.589, 12.106], [7.269, 6.203, 13.342], [8.246, 1.367, 5.617], [5.396, 8.691, 11.374], [8.867, 2.793, 7.818], [2.806, 2.221, 12.463], [2.251, 5.004, 8.691], [7.91, 5.144, 8.142], [2.329, 6.169, 13.74], [3.472, 9.816, 8.172], [10.422, 9.523, 9.652], [2.46, 2.737, 17.894], [6.484, 7.988, 17.845], [1.896, 9.69, 23.599], [8.892, 9.669, 19.858], [0.957, 9.899, 19.225], [7.521, 5.824, 16.212], [6.064, 6.309, 19.686], [7.138, 6.192, 23.601], [8.737, 9.467, 16.504], [3.469, 0.949, 17.884], [2.21, 7.94, 21.782], [9.953, 9.695, 23.549], [9.95, 6.199, 23.556], [9.135, 7.506, 18.066], [1.036, 2.72, 19.547], [5.99, 0.942, 23.17], [4.74, 4.45, 21.589], [8.582, 6.196, 22.079], [9.03, 1.036, 18.0], [4.81, 7.952, 19.454], [4.74, 0.942, 21.584], [7.466, 4.444, 21.786], [7.484, 6.141, 18.27], [7.465, 0.944, 21.785], [3.596, 6.302, 19.983], [4.696, 6.202, 23.547], [8.736, 5.936, 19.957], [5.17, 5.021, 14.868], [5.994, 4.444, 23.173], [4.697, 0.721, 19.495], [7.464, 7.944, 21.788], [4.759, 4.712, 19.522], [2.213, 0.942, 21.782], [9.992, 0.944, 21.595], [9.952, 2.694, 23.55], [7.139, 9.694, 23.601], [2.211, 4.446, 21.776], [3.328, 9.692, 22.065], [4.697, 9.695, 23.538], [10.351, 1.059, 19.51], [2.105, 9.838, 17.427], [0.748, 0.942, 23.176], [9.992, 4.446, 21.596], [5.99, 7.943, 23.174], [10.166, 6.171, 15.597], [0.748, 4.443, 23.177], [9.479, 1.376, 13.678], [0.746, 7.941, 23.18], [0.955, 4.24, 17.492], [1.894, 6.189, 23.6], [4.65, 6.538, 16.912], [1.895, 2.696, 23.593], [3.338, 3.377, 15.826], [3.844, 2.71, 19.796], [7.695, 2.676, 18.05], [3.331, 6.194, 22.068], [8.58, 9.694, 22.078], [4.698, 2.695, 23.538], [10.337, 4.532, 19.537], [7.139, 2.694, 23.597], [6.044, 9.604, 19.698], [3.53, 9.653, 20.033], [8.582, 2.694, 22.076], [10.493, 7.942, 19.504], [3.329, 2.695, 22.063], [6.486, 1.265, 18.654], [8.834, 2.747, 19.871], [9.993, 7.941, 21.595], [0.827, 6.179, 19.733], [10.145, 8.028, 16.363], [7.513, 9.822, 18.284], [4.74, 7.942, 21.586], [6.426, 4.181, 18.405], [3.788, 5.114, 16.226], [6.468, 0.623, 15.313], [9.693, 3.294, 15.459], [2.514, 10.225, 13.273], [5.188, 1.286, 14.424], [6.481, 6.233, 14.912], [5.931, 7.875, 14.947], [6.01, 10.03, 16.593], [10.16, 4.698, 16.445], [0.814, 9.602, 15.781], [9.616, 3.134, 13.72], [8.998, 4.487, 17.809], [3.916, 8.796, 17.776], [7.5, 1.848, 16.091], [1.067, 1.261, 17.282], [5.047, 8.346, 16.425], [9.843, 0.779, 15.964], [1.111, 7.995, 17.704], [0.74, 3.512, 13.36], [4.596, 3.164, 13.829], [2.441, 5.901, 15.307], [3.543, 4.514, 17.945]]}, "run_times": ["melt and quench of 2 cells with the learned potential PET-MAD, 64 runs (167 atoms): 2,322 to 6,673 s each on 4 vCPUs (AMD EPYC, Intel Xeon).", "r²SCAN relaxation, 127 runs (167 atoms): 107 to 737 s each on 16 vCPUs (AMD EPYC, Intel Xeon).", "HSE06 single point, 4 runs (167 atoms): 471 to 529 s each on 16 vCPUs (AMD EPYC)."]}